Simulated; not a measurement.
{"formula": "SrV4O9", "space_group": "P4/n", "property": "Bader charges", "method": {"name": "r²SCAN+U (U = 1 eV on V), with Bader's analysis of the density", "program": "our DFT code", "known_error": "In our tests on over 100 crystals, our DFT code's and VASP's mean charges of an element differed by 0.01 e in the median, and by about 0.3 e at most, in perchlorates, where our DFT code's match a calculation with all the electrons."}, "notes": ["Sites are numbered by element in the order of the structure's list, and are given only where an element's atoms differ by 0.05 e or more.", "A Bader charge is not an oxidation state: in a salt it's usually smaller, and in an alloy it also counts how the atoms share the space.", "Our own script averages the atoms' charges, and gives any maximum of the density on a bond between two like atoms of a non-metal or metalloid to those atoms.", "The remaining notes are on the crystal's structure and ground state.", "r²SCAN+U can choose the wrong magnetic order, or give one to a crystal that really has none.", "A U can give moments to a compound with one d electron that really has none, as it does the metal SrVO₃, and VO₂, whose ions really pair."], "values": {"mean_charges_e": {"Sr": 1.68, "V": 2.1, "O": -1.12}, "charges_of_unlike_sites_e": {"O1": -1.29, "O2": -0.93, "O3": -1.26}, "mean_basin_volumes_Å3": {"Sr": 16.1, "V": 8.1, "O": 15.2}}, "structure": {"origin_choice": 2, "cell": {"a": 8.353, "c": 5.32}, "sites": [["Sr", "2c", 0.25, 0.25, 0.3542], ["V", "8g", 0.0374, 0.6588, 0.1208], ["O", "2a", 0.25, 0.75, 0], ["O", "8g", 0.0069, 0.6736, 0.4181], ["O", "8g", 0.042, 0.1426, 0.031]], "relaxed_in": "r²SCAN+U (U = 1 eV on V)", "starting_structure": "a measured one from the Crystallography Open Database"}, "ground_state": {"method": "r²SCAN+U", "program": "our DFT code", "energy_above_hull_meV_per_atom": 17, "magnetic_order": "antiferromagnetic"}, "run_times": {"this_property": ["Our DFT code, r²SCAN+U single point with Bader charges (28 atoms, 128 k-points, spin-polarised): 94 s on 16 vCPUs (AMD EPYC)."]}}